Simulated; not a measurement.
{"formula": "Pd3AuB", "space_group": "C2/m", "property": "relaxed structure and formation energy", "method": {"name": "r²SCAN", "program": "dft", "known_error": "On alloys and other crystals with few anions or none in our tests, it missed measured formation enthalpies by 0.05 eV per atom and volumes by 1.5% on average. Its competing phases and elements may have used any of our builds. Put on one zero, their energies agreed within 0.13 meV per atom in nine of ten, but about one magnetic run in fifty ended in another state."}, "notes": ["A learned potential took the relaxation's first steps, and DFT finished it. No distortion of lower symmetry was looked for, except any that an order of spins or orbitals brings, so the crystal may be unstable against one.", "The values with spin–orbit coupling rest on a further run, with no atom moved. All the others leave it out.", "The hull is built from a list of measured and predicted phases of these elements, in the same method. Most of those were relaxed by a learned potential and then loosely by DFT, which in a few left the potential's cell as it was.", "In our tests the cohesive energies of 22 transition metals missed by 0.4 eV per atom on average, and a compound carries its elements' errors in proportion.", "The states at the Fermi level are averaged over about 0.1 eV.", "A label such as Pd1 counts that element's sites, in the structure's order.", "The formation energy is relative to fcc Pd (ferromagnetic in r²SCAN, unlike the real metal; the moments lower that metal by about 10 meV per Pd atom), fcc Au and α-rhombohedral B.", "Our list of phases has no other structure of this formula, so none was compared."], "structure": {"cell": {"a": 9.714, "b": 5.654, "c": 5.466, "beta": 108.09}, "sites": [["Pd", "4i", 0.0478, 0, 0.2657], ["Pd", "8j", 0.2016, 0.2501, 0.7324], ["Au", "4i", 0.4495, 0, 0.7285], ["B", "4i", 0.168, 0, 0.9986]], "relaxed_in": "r²SCAN", "before_relaxation": {"source": "a calculated one from the Open Quantum Materials Database", "space_group": "C2/m", "cell": {"a": 9.819, "b": 5.697, "c": 5.504, "beta": 107.92}, "sites": [["Pd", "4i", 0.046, 0, 0.2659], ["Pd", "8j", 0.2042, 0.2496, 0.7329], ["Au", "4i", 0.4524, 0, 0.7295], ["B", "4i", 0.1675, 0, 0.9987]]}}, "values": {"formation_energy_eV_per_atom": -0.193, "energy_above_hull_meV_per_atom": 32, "cohesive_energy_eV_per_atom": 4.58, "band_gap_eV": 0.0, "states_at_fermi_level_per_eV_per_atom": 0.32, "unenhanced_sommerfeld_coefficient_mJ_per_K2_per_mol_of_atoms": 0.75, "density_g_per_cm3": 12.27, "volume_Å3_per_atom": 14.27, "magnetic_order": "none", "formation_energy_with_spin_orbit_eV_per_atom": -0.19, "band_gap_with_spin_orbit_eV": 0.0, "states_at_fermi_level_with_spin_orbit_per_eV_per_atom": 0.32, "dimensions_of_bonding": 3, "is_polar": false, "nearest_neighbours_Å": {"Pd–B": 2.13, "Pd–Au": 2.8}, "neighbours": {"Pd1": "2 B at 2.13 and 2.14 Å (100° apart), 8 Pd at 2.76 to 2.98 Å and 2 Au at 2.83 Å", "Pd2": "2 B at 2.13 and 2.15 Å (99° apart), 7 Pd at 2.78 to 2.97 Å and 3 Au (1 at 2.80, 1 at 2.82 and 1 at 2.86 Å)", "Au": "8 Pd at 2.80 to 2.86 Å and 2 Au at 2.82 and 2.95 Å", "B": "6 Pd (3 at 2.13, 1 at 2.14 and 2 at 2.15 Å) [BPd₆ trigonal prism]"}, "lowest_mixture_of_other_formulas": [{"formula": "Pd2B", "space_group": "Pnnm", "share_of_atoms": 0.485, "formation_energy_eV_per_atom": -0.277, "structure_is_from": "the Materials Project"}, {"formula": "Pd6Au2B", "space_group": "C2/m", "share_of_atoms": 0.346, "formation_energy_eV_per_atom": -0.213, "structure_is_from": "our own calculations"}, {"formula": "Pd3Au8", "space_group": "C2/m", "share_of_atoms": 0.169, "formation_energy_eV_per_atom": -0.099, "structure_is_from": "Alexandria"}], "energy_above_that_mixture_meV_per_atom": 32}, "notes_on_the_results": {"notes": ["No lower state came from starting with parallel spins."]}, "run_times": {"relaxation_and_ground_state": ["The learned potential PET-MAD, first guess at the structure, which DFT may not use (10 atoms): 11 s on 4 vCPUs (AMD EPYC).", "r²SCAN single point, 2 runs (10 atoms): 12 s (64 k-points, spin-polarised) and 12 s (252 k-points, light settings) on 4 vCPUs (AMD EPYC).", "r²SCAN single point, 3 runs (10 atoms): from 9 s (252 k-points, spin-polarised, light settings) to 11 s (675 k-points) on 16 vCPUs (AMD EPYC), summing to 31 s.", "r²SCAN relaxation, 2 runs (10 atoms, 5 steps): 13 s (297 k-points) and 25 s (675 k-points) on 16 vCPUs (AMD EPYC).", "r²SCAN single point with band energies (10 atoms, 336 k-points, bands at 398 k-points): 18 s on 16 vCPUs (AMD EPYC).", "r²SCAN single point with density of states (10 atoms, 135 k-points, 1,080-point k-mesh for the density of states): 12 s on 16 vCPUs (AMD EPYC).", "r²SCAN+SOC single point with density of states (10 atoms, 135 k-points, 1,080-point k-mesh for the density of states): 44 s on 16 vCPUs (AMD EPYC).", "Together these used 40 vCPU-minutes."]}}